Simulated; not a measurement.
{"formula": "AgGaAl2", "space_group": "R-3m", "property": "relaxed structure and formation energy", "method": {"name": "r²SCAN", "program": "dft", "known_error": "On alloys and other crystals with few anions or none in our tests, it missed measured formation enthalpies by 0.05 eV per atom and volumes by 1.5% on average. Its competing phases and elements may have used any of our builds. Put on one zero, their energies agreed within 0.13 meV per atom in nine of ten, but about one magnetic run in fifty ended in another state."}, "notes": ["A learned potential took the relaxation's first steps, and DFT finished it. No distortion of lower symmetry was looked for, except any that an order of spins or orbitals brings, so the crystal may be unstable against one.", "The hull is built from a list of measured and predicted phases of these elements, in the same method. Most of those were relaxed by a learned potential and then loosely by DFT, which in a few left the potential's cell as it was.", "In our tests the cohesive energies of 22 transition metals missed by 0.4 eV per atom on average, and a compound carries its elements' errors in proportion.", "The states at the Fermi level are averaged over about 0.1 eV.", "The formation energy is relative to fcc Ag, α-Ga and fcc Al.", "Our list of phases has no other structure of this formula, so none was compared."], "structure": {"cell": {"a": 2.992, "c": 25.63}, "sites": [["Ag", "3a", 0, 0, 0], ["Ga", "3b", 0, 0, 0.5], ["Al", "6c", 0, 0, 0.2494]], "relaxed_in": "r²SCAN", "before_relaxation": {"source": "a calculated one from the Alexandria database", "space_group": "R-3m", "cell": {"a": 3.036, "c": 25.765}, "sites": [["Ag", "3a", 0, 0, 0], ["Ga", "3b", 0, 0, 0.5], ["Al", "6c", 0, 0, 0.2492]]}}, "values": {"formation_energy_eV_per_atom": 0.024, "energy_above_hull_meV_per_atom": 45, "cohesive_energy_eV_per_atom": 3.2, "band_gap_eV": 0.0, "states_at_fermi_level_per_eV_per_atom": 0.3, "unenhanced_sommerfeld_coefficient_mJ_per_K2_per_mol_of_atoms": 0.71, "density_g_per_cm3": 5.8, "volume_Å3_per_atom": 16.56, "magnetic_order": "none", "dimensions_of_bonding": 3, "is_polar": false, "nearest_neighbours_Å": {"Ga–Al": 2.74, "Ag–Al": 2.76}, "neighbours": {"Ag": "6 Al at 2.76 Å and 6 Ag at 2.99 Å [cuboctahedron]", "Ga": "6 Al at 2.74 Å and 6 Ga at 2.99 Å [cuboctahedron]", "Al": "3 Ga at 2.74 Å, 3 Ag at 2.76 Å and 6 Al at 2.99 Å [cuboctahedron]"}, "lowest_mixture_of_other_formulas": [{"formula": "AgAl", "space_group": "Pmmn", "share_of_atoms": 0.5, "formation_energy_eV_per_atom": -0.043, "structure_is_from": "Alexandria"}, {"formula": "Al", "share_of_atoms": 0.25}, {"formula": "Ga", "share_of_atoms": 0.25}], "energy_above_that_mixture_meV_per_atom": 45}, "notes_on_the_results": {"notes": ["No moments survive from a start with parallel spins."]}, "run_times": {"relaxation_and_ground_state": ["The learned potential PET-MAD, first guess at the structure, which DFT may not use (4 atoms): 9 s on 4 vCPUs (AMD EPYC).", "r²SCAN single point, 3 runs (4 atoms): from 5 s (128 k-points, spin-polarised) to 12 s (675 k-points, spin-polarised, light settings) on 4 vCPUs (Intel Xeon), summing to 22 s.", "r²SCAN relaxation, 2 runs (4 atoms, 9 steps): 11 s (675 k-points) and 27 s (3,456 k-points) on 4 vCPUs (Intel Xeon 6975P-C).", "r²SCAN single point with band energies (4 atoms, 784 k-points, bands at 338 k-points): 13 s on 4 vCPUs (Intel Xeon Platinum 8488C).", "Together these used 5.5 vCPU-minutes."]}}